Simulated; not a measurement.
{"fragment": "cyclo[CH2CHCHCHCHCH]", "formula": "C6H7", "face": "Pt(111)", "about": "Part of a network of reactions for the thermal atomic layer deposition of Pt on itself. The slab was cut from the crystal at rev-vdW-DF2's lattice (a = 3.954 Å), and is 6.8 Å thick, with its lowest 50% of atoms held. In rev-vdW-DF2's tests of this slab with Cl, CO and an adatom, a finer k-mesh than the energies' moved an energy of adsorption by up to 0.02 eV (1.5%), a wider cell (where the site was the same) by 0.03 eV (1.7%), and more held layers by 0.04 eV (2.7%), where the percentages are of those energies' mean size.", "method": "Plane-wave PAW DFT. rev-vdW-DF2 made the structures and vibrations, from starts that learned potentials proposed, and r²SCAN+rVV10, optB88-vdW and RPBE are single points on those structures. optB88-vdW is close kin to rev-vdW-DF2, so their agreement shows little, and RPBE has no dispersion, so it binds large fragments too weakly. A star marks what is adsorbed. Each fragment is alone in its cell on a clean face, where a film that grows is crowded and rough. Energies are electronic, with no zero-point energy unless they say so. The slab is Pt76, with its lowest 38 atoms held, in a cell of 1.29 nm² by 25 Å, with a dipole correction. Its k-mesh is 2×2 shifted for structures and 3×3 shifted for energies, which are extrapolated from a Gaussian smearing of 0.2 eV. Each energy had a search for lower electronic states. rev-vdW-DF2's also tested for a magnet, and the other methods have spin only where it found one. Free molecules and solids were relaxed in rev-vdW-DF2 too, in cells and meshes of their own, and each method has one cutoff for them and the slab. Atoms count as bonded within 1.22 times the sum of their covalent radii plus 0.1 Å, and hollows of different stacking aren't told apart. Wavenumbers are with the slab held still, so by the reduced mass the stretch of a bond to one of its atoms is too low, by up to about half where that atom is much the lighter.", "search": "The learned potential PET-MAD relaxed 112 starts, which were made by docking it at random sites. It then tried 96 changes to the lowest. Another learned potential relaxed 144 more starts. DFT relaxed 3 of the proposed structures.", "known_errors": ["Against 9 binding energies of H, O and small molecules on Ru, Rh and Ir, derived from measurements, the mean absolute error was 0.33 eV (29% of the mean size) in rev-vdW-DF2, 0.49 (43%) in r²SCAN+rVV10, 0.33 (29%) in optB88-vdW and 0.29 (25%) in RPBE. In rev-vdW-DF2, all of them were too strong. RPBE's error is mostly that of NH₃ and two alkanes, which it binds too weakly or not at all. In rev-vdW-DF2, 7 differences between them of over 0.2 eV (0.61 on average) were 25% off, and 100% had the right sign. So rev-vdW-DF2 missed our pass mark (0.2 eV and 25%, with differences under 50% off and 85% right in sign). Trends between faces are barely tested. No measured case had a halogen, a precursor or a large ligand, or was on Mo or a compound.", "A random 75 early fragments were searched again, about three times as hard and from another seed. In rev-vdW-DF2 that found a state over 0.1 eV lower (3% of a mean formation energy) in 6 of them, by at most 0.8 eV. The larger ones among them had had about 50 to 65 starts on PET-MAD, where later ones have 112."], "first_starts_that_became_something_else_on_PET-MAD": {"cyclo[CCHCHCH2CHCH]* + H*": 3, "cyclo[CCHCH2CHCHCH]* + H*": 3, "[C]1[CH][CH]2[CH2][CH]2[CH]1* + H*": 1, "cyclo[CH(C)CH2CHCHCH]* + H*": 1, "others": 1}, "formation_energy_eV": {"reaction": "6 CH4(g) → cyclo[CH2CHCHCHCHCH]* + 8.5 H2(g)", "rev-vdW-DF2": 4.22, "r²SCAN+rVV10": 4.6, "optB88-vdW": 4.32, "RPBE": 6.68, "range": "2.46 eV, 50% of their mean size (0.38 eV without RPBE)", "signs": "agree"}, "in_rev-vdW-DF2": {"bonded": "C to 1 Pt (×5)", "bonds_to_the_slab_Å": {"C1–Pt(s)": [2.19], "C3–Pt(s)": [2.2], "C5–Pt(s)": [2.13], "C10–Pt(s)": [2.09], "C12–Pt(s)": [2.19]}, "own_bonds_Å": {"C1–C3": 1.44, "C3–C5": 1.48, "C5–C7": 1.52, "C7–C10": 1.52, "C1–C12": 1.47, "C10–C12": 1.5}, "bader_charge_e": 0.14, "bader_charges_e": {"C1": -0.06, "C3": -0.06, "C5": -0.03, "C7": 0.05, "C10": -0.04, "C12": -0.04}, "work_function_eV": {"clean": 5.95, "with_it": 4.89}, "d_band_centre_of_the_bonded_atoms_when_clean_eV": -2.18, "largest_move_of_a_slab_atom_Å": 0.21, "wavenumbers_cm-1": "137 150 170 313 352 392 442 521 537 548 601 777 807 833 844 889 903 930 961 975 1036 1041 1060 1124 1153 1214 1283 1315 1320 1360 1387 1403 2826 2965 2971 2985 2995 3037 3056", "poses_and_their_eV_above_it_on_the_structures_mesh": [["C to 1 Pt (×5)", 0.0], ["C to 1 Pt (×5)", 0.09]], "structure_Å": "C1 0.00 0.00 2.18; H2 0.70 -0.77 2.51; C3 -1.40 -0.32 2.15; H4 -1.69 -1.34 2.44; C5 -2.45 0.72 2.19; H6 -3.35 0.38 2.71; C7 -1.90 2.04 2.73; H8 -2.63 2.85 2.62; H9 -1.74 1.90 3.82; C10 -0.58 2.43 2.09; H11 -0.21 3.40 2.45; C12 0.50 1.38 2.11; H13 1.38 1.60 2.73; Pt(s) -0.60 -0.40 0.11; Pt(s) -3.14 0.85 0.18; Pt(s) -0.92 2.62 0.03; Pt(s) 1.56 1.42 0.19"}, "run_times": ["a search for a fragment's poses with the learned potential PET-MAD (89 atoms): 487 s on 16 vCPUs (AMD EPYC).", "relaxations with a learned potential, and not DFT (89 atoms): 19 s on one shared H100.", "rev-vdW-DF2 relaxation of a slab, 4 runs (76 to 89 atoms): 85 to 176 s each on 16 vCPUs (AMD EPYC, Intel Xeon).", "rev-vdW-DF2 single point on a slab, with a search for lower electronic states, 3 runs (76 to 89 atoms): 26 to 1,365 s each on 16 vCPUs (AMD EPYC, Intel Xeon).", "r²SCAN+rVV10 single point on a slab, with a search for lower electronic states, 2 runs (76 to 89 atoms): 201 to 545 s each on 16 vCPUs (AMD EPYC, Intel Xeon).", "optB88-vdW single point on a slab, with a search for lower electronic states, 2 runs (76 to 89 atoms): 106 to 171 s each on 16 vCPUs (AMD EPYC, Intel Xeon).", "RPBE single point on a slab, with a search for lower electronic states, 2 runs (76 to 89 atoms): 88 to 98 s each on 16 vCPUs (AMD EPYC, Intel Xeon).", "rev-vdW-DF2 force constants of an adsorbate by finite differences in the DFT code, 3 runs (89 atoms): 488 to 2,013 s each on 16 vCPUs (AMD EPYC, Intel Xeon)."]}